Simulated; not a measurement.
{"step": "H2O* → OH* + H*", "face": "Ni₂Al₃(10-11)", "about": "Part of a network of reactions for the thermal atomic layer deposition of Ni2Al3 on itself. The slab was cut from the crystal at rev-vdW-DF2's lattice (a = 4.023, c = 4.895 Å), and is 8.5 Å thick, with its lowest 56% of atoms held and Al outermost. In rev-vdW-DF2 it had the lowest surface energy of 27 endings of 9 low-index faces that aren't polar, each in its smallest cell, at chemical potentials midway between those of the film's equilibria with its two neighbouring solids. In rev-vdW-DF2's tests of this slab with Cl, CO and an adatom, a finer k-mesh than the energies' moved an energy of adsorption by up to 0.01 eV (0.9%), a wider cell (where the site was the same) by 0.01 eV (0.9%), and more held layers by 0.04 eV (2.9%), where the percentages are of those energies' mean size.", "method": "Plane-wave PAW DFT in our DFT code. rev-vdW-DF2 made the structures and vibrations, from starts that learned potentials proposed, and r²SCAN+rVV10, optB88-vdW and RPBE are single points on those structures. optB88-vdW is close kin to rev-vdW-DF2, so their agreement shows little, and RPBE has no dispersion, so it binds large fragments too weakly. A star marks what is adsorbed. Each fragment is alone in its cell on a clean face, where a film that grows is crowded and rough. Energies are electronic, with no zero-point energy unless they say so. The slab is Al60Ni30, with its lowest 50 atoms held, in a cell of 1.21 nm² by 25 Å, with a dipole correction. Its k-mesh is 2×2 shifted for structures and 3×3 for energies, which are extrapolated from a Gaussian smearing of 0.2 eV. Each energy had a search for lower electronic states. rev-vdW-DF2's also tested for a magnet, and the other methods have spin only where it found one. Wavenumbers are with the slab held still, so by the reduced mass the stretch of a bond to one of its atoms is too low, by up to about half where that atom is much the lighter. Reactants and products are each at their lowest found, and apart, from runs that aren't among those timed here. Free molecules and solids were relaxed in rev-vdW-DF2 too, in cells and meshes of their own, and each method has one cutoff for them and the slab. Atoms count as bonded within 1.22 times the sum of their covalent radii plus 0.1 Å, and hollows of different stacking aren't told apart.", "search": "The learned potential PET-MAD began 18 scans and 40 guesses with the bonds half made, and refined the lowest, which it also tried at 24 other places. Another learned potential climbed from 32 copies of the lowest tops. DFT tried 3 of the lowest paths, and a lower one may exist. Moves between sites and conformers are taken to be faster than the step. One calculator jumped between all these structures, which is the likely cause of any warning on its trajectory's energy.", "known_errors": ["Against 15 barriers of small molecules on Ru, Rh, Ir and NiAl, derived from measurements (three are those of functionals that match molecular beams, one of them RPBE), the mean absolute error was 0.41 eV (46% of the mean size) in rev-vdW-DF2, 0.50 (55%) in r²SCAN+rVV10, 0.35 (39%) in optB88-vdW and 0.16 (18%) in RPBE. On average rev-vdW-DF2 put the 7 from the gas 0.56 eV (77%) too low, the 5 splittings on the surface 0.29 eV (31%) too low and the 3 recombinations 0.28 eV (22%) too high. In rev-vdW-DF2, 29 differences between them of over 0.2 eV (0.87 on average) were 58% off, and 86% had the right sign. So rev-vdW-DF2 missed our pass mark (0.2 eV and 25%, with differences under 50% off and 85% right in sign). RPBE met it. Trends between faces are barely tested. No measured case had a halogen, a precursor or a large ligand, or was on Mo or a silicide.", "A random 162 steps were searched again on PET-MAD alone, about three times as hard and from another seed. In rev-vdW-DF2 its top was over 0.1 eV lower (about 14% of a typical barrier) in 24, and that much higher in 11. Only 10 of the lower ones were converged saddles that lead to the products, and those were at most 0.5 eV lower.", "As a test of the program alone, VASP made r²SCAN+rVV10 single points on the same structures for 1099 steps of smaller fragments without spin. Its barriers differed from our DFT code's by a mean 0.004 eV (0.6% of their mean size), and by at most 0.03."], "outcome": "The top is a saddle that was converged on DFT's forces, with a negative curvature along its mode. DFT relaxations from its two sides gave the structures before and after it. Those could stop at 0.05 eV/Å, so either may be a shelf and no true minimum.", "top_above_the_reactants_eV": {"rev-vdW-DF2": 0.26, "r²SCAN+rVV10": 0.36, "optB88-vdW": 0.22, "RPBE": 0.3, "range": "0.14 eV, 49% of their mean size (0.14 eV without RPBE)"}, "top_above_the_free_molecule_eV": {"rev-vdW-DF2": -0.48, "r²SCAN+rVV10": -0.49, "optB88-vdW": -0.51, "RPBE": -0.12, "range": "0.39 eV, 98% of their mean size (0.03 eV without RPBE)", "signs": "agree"}, "reaction_energy_eV": {"rev-vdW-DF2": -1.53, "r²SCAN+rVV10": -1.59, "optB88-vdW": -1.66, "RPBE": -1.47, "range": "0.19 eV, 12% of their mean size (0.13 eV without RPBE)", "signs": "agree"}, "rates": {"about": "By transition-state theory, at kT/h over the highest in free energy of the top and the two sides, with no tunnelling, diffusion or count of equivalent paths. Where two fragments meet, a constant is per site, and is to be multiplied by both coverages. The adsorbate's atoms vibrate harmonically on a rigid slab, with imaginary modes and those under 50 cm⁻¹ raised to that, which understates the entropy of what is loosely bound.", "°C": [200, 300, 400], "forward": {"rev-vdW-DF2_zero_point_change_to_the_top_eV": -0.17, "rev-vdW-DF2_prefactor_over_the_top_at_300_°C_per_s": "1.3e+12", "log10_rate_constant_per_s": {"rev-vdW-DF2": [11.1, 11.3, 11.4], "r²SCAN+rVV10": [10.1, 10.5, 10.7], "optB88-vdW": [11.5, 11.6, 11.7], "RPBE": [10.7, 10.9, 11.1], "range": [1.4, 1.1, 1.0], "range_without_RPBE": [1.4, 1.1, 1.0]}}, "backward": {"rev-vdW-DF2_zero_point_change_to_the_top_eV": -0.06, "rev-vdW-DF2_prefactor_over_the_top_at_300_°C_per_s": "1.2e+13", "log10_rate_constant_per_s": {"rev-vdW-DF2": [-5.5, -2.2, 0.1], "r²SCAN+rVV10": [-7.1, -3.5, -1.0], "optB88-vdW": [-6.4, -3.0, -0.6], "RPBE": [-5.2, -2.0, 0.3], "range": [1.9, 1.5, 1.3], "range_without_RPBE": [1.6, 1.3, 1.1]}}, "from_the_gas": {"about": "Of an ideal gas that is trapped at every collision, and then either leaves or takes this step, on 15 sites a nm².", "collisions_per_site_and_s_at_10_Pa": [19000.0, 17000.0, 16000.0], "log10_chance_per_collision": {"rev-vdW-DF2": [0.0, 0.0, 0.0], "r²SCAN+rVV10": [0.0, 0.0, 0.0], "optB88-vdW": [0.0, 0.0, 0.0], "RPBE": [-0.7, -1.0, -1.2], "range": [0.7, 1.0, 1.2], "range_without_RPBE": [0.0, 0.0, 0.0]}}}, "in_rev-vdW-DF2": {"apart": {"H2O*": "O to 1 Al", "H*": "H to 1 Al", "OH*": "O to 2 Al"}, "along_the_path": {"before": {"eV_against_the_top_on_the_structures_mesh": -0.3, "parting_O1–H3_Å": 0.99, "bonded": "O to 1 Al"}, "top": {"eV_against_the_top_on_the_structures_mesh": 0.0, "parting_O1–H3_Å": 1.28, "bonded": "O to 1 Al; H to 1 Al"}, "after": {"eV_against_the_top_on_the_structures_mesh": -1.74, "parting_O1–H3_Å": 2.94, "bonded": "O to 2 Al; H to 1 Al"}}, "at_the_top": {"bonds_to_the_slab_Å": {"O1–Al(s)": [1.88], "H3–Al(s)": [1.95]}, "own_bonds_Å": {"O1–H2": 0.98}, "bader_charge_e": -0.74, "bader_charges_e": {"O1": -1.26, "H2": 0.56, "H3": -0.03}, "work_function_eV": {"clean": 3.87, "with_it": 3.83}, "largest_move_of_a_slab_atom_Å": 0.31, "wavenumbers_cm-1": "1340i 117 226 375 445 635 856 1151 3624", "structure_Å": "O1 0.00 0.00 1.97; H2 -0.62 -0.39 2.61; H3 -0.38 1.20 1.76; Al(s) -0.15 -0.55 0.18; Al(s) -0.82 2.36 0.25"}}, "notes": ["No barrier was sought between the gas and its adsorbed state."], "run_times": ["a search for a fragment's poses with the learned potential PET-MAD (93 atoms): 120 s on 16 vCPUs (AMD EPYC).", "a search for a step's saddles with the learned potential PET-MAD (93 atoms): 1,138 s on 16 vCPUs (Intel Xeon).", "rev-vdW-DF2 search for a saddle and its ends in our DFT code, with the learned potential PET-MAD choosing the steps (93 atoms): 968 s on 16 vCPUs (AMD EPYC).", "rev-vdW-DF2 relaxation of a slab in our DFT code (90 atoms): 31 s on 16 vCPUs (AMD EPYC).", "rev-vdW-DF2 single point on a slab in our DFT code, with a search for lower electronic states, 3 runs (90 to 93 atoms): 43 to 650 s each on 16 vCPUs (AMD EPYC, Intel Xeon).", "r²SCAN+rVV10 single point on a slab in our DFT code, with a search for lower electronic states, 2 runs (90 to 93 atoms): 135 to 316 s each on 16 vCPUs (AMD EPYC, Intel Xeon).", "optB88-vdW single point on a slab in our DFT code, with a search for lower electronic states, 2 runs (90 to 93 atoms): 32 to 57 s each on 16 vCPUs (AMD EPYC, Intel Xeon).", "RPBE single point on a slab in our DFT code, with a search for lower electronic states, 2 runs (90 to 93 atoms): 42 to 49 s each on 16 vCPUs (AMD EPYC, Intel Xeon).", "searches for saddles and their ends with a learned potential, and not DFT (93 atoms): 16 s on one shared H100.", "rev-vdW-DF2 force constants of an adsorbate by finite differences in our DFT code (93 atoms): 251 s on 16 vCPUs (AMD EPYC)."]}